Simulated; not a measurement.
{"formula": "Rb4Zr3Te16", "space_group": "C2/c", "property": "orbital make-up of the electronic states", "method": {"name": "r²SCAN+rVV10, with Löwdin's projections of the states", "program": "our DFT code", "known_error": "In our tests on 61 crystals, our DFT code and VASP agreed within 0.05 eV on a centre and 1 point on a share nine times in ten, but another choice of orbitals often changes a share by 10 to 60% of itself, and typically moves a centre by 0.1 eV, or by 0.3 for an early metal's d and 0.7 for a metal's p."}, "notes": ["Our DFT code projects the states on free atoms' orbitals, made orthogonal by Löwdin's method, and our own script averages over energy, so counts and shares are approximate.", "A shell's centre is the mean energy of the middle 80% of its filled states, over all its element's atoms, and its marks are the means around their 10% and 90% points. Its count includes its share of the bonds, so a formally empty shell has one too.", "Energies are from the valence-band top, and states are counted down to −17 eV. A shell may have gaps between its marks, so its centre is a mean and needn't be a level. Weight in a distant band can pull a mark far out, and the centre too.", "The shares of the highest filled and the lowest empty state are means over any states that are degenerate with them. Those within 0.3 eV can differ, since a flatter band nearby can outweigh that state.", "The rest of the states lies in shells that aren't named, such as most elements' outer s, or in no orbital, as between the atoms. Most metals' empty p shells aren't projected on, so their neighbours' counts and shares take in part of that weight.", "These states are calculated without spin–orbit coupling, which would split Rb 4p and Te 5p.", "The remaining notes are on the crystal's structure and ground state.", "Without spin–orbit coupling, a narrow gap in r²SCAN+rVV10 of a compound of Sb, Te, Hg or Tl can be too wide as well as too narrow."], "structure": {"cell": {"a": 12.037, "b": 18.659, "c": 15.084, "beta": 102.82}, "sites": [["Rb", "8f", 0.0985, 0.1494, 0.4291], ["Rb", "8f", 0.1067, 0.3619, 0.8689], ["Zr", "4e", 0, 0.393, 0.25], ["Zr", "8f", 0.1793, 0.1114, 0.7717], ["Te", "8f", 0.0155, 0.061, 0.8782], ["Te", "8f", 0.0518, 0.3541, 0.4452], ["Te", "8f", 0.1195, 0.4673, 0.124], ["Te", "8f", 0.1454, 0.2404, 0.6607], ["Te", "8f", 0.1478, 0.2711, 0.2141], ["Te", "8f", 0.1513, 0.1785, 0.9442], ["Te", "8f", 0.1886, 0.0472, 0.2422], ["Te", "8f", 0.2022, 0.4538, 0.3741]], "relaxed_in": "r²SCAN+rVV10", "starting_structure": "a measured one from the Crystallography Open Database"}, "values": {"filled_shells": {"Rb 4p": {"electrons_per_atom": 6.0, "centre_eV": -11.33, "lower_mark_eV": -11.5, "upper_mark_eV": -11.1}, "Zr 4d": {"electrons_per_atom": 3.0, "centre_eV": -2.23, "lower_mark_eV": null, "upper_mark_eV": -0.7}, "Te 5s": {"electrons_per_atom": 1.9, "centre_eV": -10.7, "lower_mark_eV": -12.3, "upper_mark_eV": -7.3}, "Te 5p": {"electrons_per_atom": 4.3, "centre_eV": -2.28, "lower_mark_eV": -4.7, "upper_mark_eV": -0.6}}, "shares_within_0.3_eV_of_the_valence_band_top_percent": {"Te 5p": 87, "Zr 4d": 9, "Te 5s": 1, "the rest": 3}, "shares_within_0.3_eV_of_the_conduction_band_bottom_percent": {"Te 5p": 68, "Zr 4d": 21, "Te 5s": 3, "the rest": 8}, "shares_of_the_highest_filled_state_percent": {"Te 5p": 86, "Zr 4d": 11, "Te 5s": 1, "the rest": 2}, "shares_of_the_lowest_empty_state_percent": {"Te 5p": 70, "Zr 4d": 15, "Te 5s": 4, "the rest": 12}}, "ground_state": {"method": "r²SCAN+rVV10", "program": "our DFT code", "energy_above_hull_meV_per_atom": 0, "magnetic_order": "none"}, "notes_on_the_results": {"notes": ["Part of Zr 4d lies far down, among the s bands, which pull its lower mark down to −7.6 eV, so that isn't given as a value.", "The highest energy at which Rb 4p holds most of the states is −11.10 eV, with no empty range between that and the next filled states."]}, "run_times": {"this_property": ["Our DFT code, r²SCAN+rVV10 single point with density of states (46 atoms, 3×3×3 k-mesh, 144-point k-mesh for the density of states): 6.0 min on 16 vCPUs (AMD EPYC)."]}}